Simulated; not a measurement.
{"formula": "EuVO4", "space_group": "I4_1/amd", "property": "refractive index and optical absorption", "method": {"name": "r²SCAN by independent particles, moved to HSE06's gap, without excitons, local fields, phonons or spin–orbit coupling", "program": "dft", "known_error": "We have no test on magnets, and in our tests on 54 other crystals with direct gaps over 1.2 eV, it missed the refractive index measured below the gap by 3% on average."}, "notes": ["Spin–orbit coupling, which is left out, splits a partly filled f shell, and may change the gap and this spectrum markedly.", "The onsets share the error of HSE06's gap. We have no test on trivalent europium, whose empty 4f level may set the gap, and in our tests on three chalcogenides of divalent europium, whose gaps start from 4f levels, HSE06 was 1 to 1.5 eV narrower than the measured gap.", "Coordinates of k are in the reciprocal axes of the conventional cell.", "The remaining notes are on the crystal's structure and ground state.", "r²SCAN puts Eu's filled 4f levels too high, which narrows the gap of a compound of divalent Eu or closes it, and its volume can be 5% too small. It also binds trivalent Eu too weakly, by about 0.6 eV for each Eu atom beyond its usual error, in our test against measurement.", "Beside the open 4f shell of trivalent Ce, Eu or Yb, the gap in r²SCAN usually opens at the 4f levels, and was 4 to 8 times too narrow in our tests on five oxides.", "r²SCAN can choose the wrong magnetic order, or give one to a crystal that really has none."], "caution": "Some of these results are doubtful; see the notes after them.", "values": {"refractive_index_at_long_wavelengths": 1.96, "electronic_permittivity": 3.85, "refractive_index_at_589_nm": 2.0, "refractive_index_at_589_nm_by_polarisation": {"across c": 1.94, "along c": 2.13}, "birefringence_at_long_wavelengths": 0.18, "birefringence_at_589_nm": 0.206, "abbe_number": 28, "onset_of_direct_absorption_at_1_per_μm_eV": 3.51, "onset_above_band_gap_eV": 0.08, "onset_of_direct_absorption_at_10_per_μm_eV": 3.73, "direct_absorption_at_589_nm_per_μm": 0, "efficiency_of_an_ideal_solar_cell_0.5_μm_thick_by_direct_absorption_percent": 1.2}, "structure": {"origin_choice": 2, "cell": {"a": 7.247, "c": 6.36}, "sites": [["Eu", "4a", 0, 0.75, 0.125], ["V", "4b", 0, 0.25, 0.375], ["O", "16h", 0, 0.0685, 0.2036]], "relaxed_in": "r²SCAN", "starting_structure": "a calculated one from the Materials Project"}, "ground_state": {"method": "r²SCAN", "program": "dft", "energy_above_hull_meV_per_atom": 0, "magnetic_order": "ferromagnetic", "kind_of_order_is_decided_in_this_method": false}, "notes_on_the_results": {"notes": ["Every transition is moved up by 2.91 eV, which makes the least direct gap 3.44 eV, as in HSE06. That is also its band gap, to within 0.02 eV.", "The transition across r²SCAN's least direct gap, at a point near k = (0, 0, 0.52), is forbidden or nearly so: its Kane energy 2|p|²/m is under 0.01 eV. No transition at that point up to 3.0 eV higher has a mean Kane energy of 1 eV.", "Some polarisation reaches 1 per μm at 3.50 eV, and at 3.62 eV all of them do, a spread of 0.13 eV. By axis, it is first reached at 3.54 eV across c and 3.50 eV along c.", "Up to 10 eV, the mean ε₂, smoothed, has peaks of 1.3 at 3.8 eV and 4.7 at 7.4 eV.", "The shift exceeds the gap that it corrects, so the strength of the absorption near the edge is uncertain. Where that absorption is strong, the index is uncertain too, even at long wavelengths. In a magnet one shift for all transitions is crude, and those within an ion's own shell, which colour many such crystals, are missing. Its magnetic order, with its orbitals, has less symmetry than the given structure, and so adds to any difference between polarisations. Domains, or warmth, would average that part out. r²SCAN misplaces the f levels of Eu, so the transitions from or to them are unreliable.", "The order of its spins splits polarisations that the given structure makes alike, so the spread of the onsets is unsure, and the birefringence may owe something to that order.", "The remaining notes are on the crystal's structure and ground state.", "Its Eu has a moment of about 6 μB, which marks it as trivalent, or nearly so. The real trivalent ion has no moment in its ground state, since its orbital moment, which is left out here, cancels its spin. r²SCAN also puts its one empty majority-spin 4f level at or just above the Fermi level, which closes any real gap or makes it far too narrow.", "The magnetic order is undecided, since the lowest states are too close to rank with confidence.", "The gap depends on the order: in r²SCAN and on the same k-points, another state, with opposed spins and no net moment, has a gap that is 0.17 eV wider.", "A distortion to a lower symmetry strains the crystal by up to 0.5% and shifts atoms by up to 0.02 Å, which is averaged out in the structure that is given."]}, "run_times": {"this_property": ["HSE06 single point with band energies (12 atoms, 45 k-points, bands at 8 k-points, spin-polarised): 37 s on 16 vCPUs (AMD EPYC).", "r²SCAN single point with independent-particle optics, 2 runs (12 atoms, 6×6×6 k-mesh, spin-polarised): 43 s (1 k-point for the optics, 50 empty bands) and 5.4 min (71 empty bands) on 4 vCPUs (AMD EPYC).", "Together these used 34 vCPU-minutes."]}}